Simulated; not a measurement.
{"formula": "HfGe2", "space_group": "Cmcm", "property": "lattice thermal conductivity", "of": {"temperature_K": 600}, "method": {"name": "the phonons' Boltzmann equation with three-phonon, four-phonon and isotope scattering but none by electrons, and wave-like tunnelling between branches, on forces from r²SCAN", "program": "The DFT code, phono3py 4.13 and FourPhonon 1.3, with our own scripts for the force constants", "known_error": "In our test on six metals, against the lattice's part in published calculations that have the electrons' scattering, three came within 15% and three were about 2 to 4 times too high, and four carbides and nitrides that we checked for their high values were 4 to 9 times too high."}, "notes": ["The conductivity is a mean over directions, for the perfect lattice as it is at 0 K, whether or not that survives to this temperature.", "The force constants were fitted to the forces in 156 randomly displaced supercells, without the long-range forces of Born charges, which need a gap.", "In r²SCAN the crystal has no gap, or one of under 0.1 eV. Heat that electrons carry, which is most of a good metal's, is left out, and so is their scattering of phonons. In our test, InAs, InSb and black phosphorus, whose calculated gaps are under 0.1 eV, came within 13% of their measured conductivities. Cu, TiC and θ-TaN came within 15% of the lattice's part in published calculations that have that scattering, but W was 4 times as high. Al was about 2 to 3.5 times as high as published even without it.", "The strongest bonds set the cubic forces' share, which says little of a loosely held atom.", "The carriers' medians are weighted by the heat that each mode carries, and that of the free path needn't be the product of the other two. These medians follow whichever modes still carry the heat, so more scattering can raise them.", "The carriers' speed along a direction is only its part that way, and the figures that name no direction are of the mean.", "Branches are counted from the lowest at each wavevector.", "The phonons' mesh has 1,530 wavevectors, and a listed mode's share of the heat is that of all its equivalent wavevectors together. The modes nearest Γ also stand for the longer waves that the mesh misses, so their shares, and those of the lowest frequencies, depend on the mesh.", "Tunnelling between branches is in the conductivity, and is left out of the shares of the heat and of the medians. Tunnelling isn't calculated again for any figure in grains, with one isotope or without four-phonon scattering.", "The grains' walls are taken to scatter every phonon.", "The heat capacity and the diffusivity too are the vibrations' alone.", "The supercells' electrons are smeared by 0.2 eV, which weakens any anomaly that comes from the Fermi surface.", "Wavevectors q are in the reciprocal axes of the conventional cell.", "The values leave out spin–orbit coupling."], "values": {"conductivity_W_per_m_K": 5.9, "conductivity_by_axis_W_per_m_K": {"a": 7.0, "b": 2.5, "c": 8.1}, "isotopically_pure_conductivity_W_per_m_K": 6.1, "conductivity_in_100_nm_grains_W_per_m_K": 4.6, "lattice_thermal_diffusivity_mm2_per_s": 2.6, "isochoric_heat_capacity_MJ_per_m3_K": 2.3, "heat_carriers": {"median_free_path_nm": 13, "median_speed_km_per_s": 2.4, "median_lifetime_ps": 5.1, "percent_of_heat_capacity_that_carries_half_the_heat": 4.3}, "heat_carriers_along_the_best_direction": {"median_speed_km_per_s": 1.8, "median_lifetime_ps": 4.7, "percent_of_heat_capacity_that_carries_half_the_heat": 4.2}, "heat_carriers_along_the_worst_direction": {"median_speed_km_per_s": 1.9, "median_lifetime_ps": 15, "percent_of_heat_capacity_that_carries_half_the_heat": 0.22}, "frequency_below_which_heat_is_carried_cm-1": {"50%": 89, "90%": 160}, "percent_of_heat_by_frequency_cm-1": {"0 to 20": 3, "20 to 40": 16, "40 to 60": 14, "60 to 80": 12, "80 to 100": 13, "100 to 120": 13, "120 to 140": 9, "140 to 160": 11, "160 to 180": 6, "over 180": 4}, "percent_of_heat_by_branch": {"1": 18, "2": 13, "3": 23, "4": 6, "5": 7, "6": 4, "7 to 18": 29}, "modes_that_carry_the_most_heat": [{"branch": 3, "at": "q = (0, 0, 1/17)", "equivalent_wavevectors": 2, "frequency_cm-1": 25, "speed_km_per_s": 4.8, "lifetime_ps": 84, "percent_of_heat": 2.6}, {"branch": 3, "at": "q = (0, 1/3, 0)", "equivalent_wavevectors": 2, "frequency_cm-1": 31, "speed_km_per_s": 4.1, "lifetime_ps": 67, "percent_of_heat": 2.3}, {"branch": 3, "at": "q = (1/15, 0, 0)", "equivalent_wavevectors": 2, "frequency_cm-1": 27, "speed_km_per_s": 4.5, "lifetime_ps": 67, "percent_of_heat": 2.1}, {"branch": 3, "at": "q = (1/15, 1/3, 1/17)", "equivalent_wavevectors": 8, "frequency_cm-1": 50, "speed_km_per_s": 4.4, "lifetime_ps": 12, "percent_of_heat": 1.2}, {"branch": 3, "at": "q = (1/15, 1/3, 0)", "equivalent_wavevectors": 4, "frequency_cm-1": 41, "speed_km_per_s": 4.2, "lifetime_ps": 20, "percent_of_heat": 1.1}, {"branch": 1, "at": "q = (0, 1/3, 1/17)", "equivalent_wavevectors": 4, "frequency_cm-1": 24, "speed_km_per_s": 2.6, "lifetime_ps": 49, "percent_of_heat": 1.1}, {"branch": 1, "at": "q = (1/15, 0, 1/17)", "equivalent_wavevectors": 4, "frequency_cm-1": 19, "speed_km_per_s": 2.4, "lifetime_ps": 66, "percent_of_heat": 1.0}, {"branch": 1, "at": "q = (1/15, 1/3, 0)", "equivalent_wavevectors": 4, "frequency_cm-1": 23, "speed_km_per_s": 2.4, "lifetime_ps": 54, "percent_of_heat": 1.0}], "heat_capacity_weighted_anharmonic_linewidth_percent_of_frequency": 1.6, "cubic_forces_at_classical_thermal_displacements_percent_of_harmonic": 21, "four_phonon_percent_of_heat_carrying_phonons_scattering": 14, "tunnelling_percent_of_conductivity": 3}, "structure": {"cell": {"a": 3.788, "b": 15.047, "c": 3.746}, "sites": [["Hf", "4c", 0, 0.1065, 0.25], ["Ge", "4c", 0, 0.4409, 0.25], ["Ge", "4c", 0, 0.7498, 0.25]], "relaxed_in": "r²SCAN", "starting_structure": "a measured one from the Crystallography Open Database"}, "ground_state": {"method": "r²SCAN", "program": "dft", "energy_above_hull_meV_per_atom": 0, "magnetic_order": "none"}, "notes_on_the_results": {"notes": ["The conductivity would be 22% higher without four-phonon scattering, and 2% lower in the relaxation-time approximation.", "Our own correction for the longest sound waves, which phono3py's mesh samples poorly, gives 7% of the conductivity.", "A separate calculation of its harmonic spectrum, by frozen waves, found no imaginary mode at its own wavevectors."]}, "run_times": {"this_property": ["Drawing of randomly displaced supercells: 1 s on 4 vCPUs (Intel Xeon).", "r²SCAN single point, 154 runs: from 12 s (18 atoms, 60 k-points) to 82 s (30 atoms, 42 k-points) on 16 vCPUs, summing to 80 min.", "r²SCAN single point, 6 runs (18 atoms, 45 k-points): 33 to 38 s each on 4 vCPUs (AMD EPYC), summing to 3.6 min.", "phono3py and FourPhonon, phonon Boltzmann transport with three-phonon scattering and randomly sampled four-phonon processes, after a fit of force constants to given forces (6 atoms, 1,530 three-phonon q-points): 3.8 min on 16 vCPUs (AMD EPYC).", "Together these used 23 vCPU-hours."]}}